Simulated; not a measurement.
{"formula": "InAsO3", "space_group": "R3m", "property": "relaxed structure and formation energy", "method": {"name": "r²SCAN", "program": "dft", "known_error": "On oxides and halides in our tests, it missed measured formation enthalpies by 0.07 eV per atom and volumes by 1% on average. Its competing phases and elements may have used any of our builds. Put on one zero, their energies agreed within 0.13 meV per atom in nine of ten, but about one magnetic run in fifty ended in another state."}, "notes": ["A learned potential took the relaxation's first steps, and DFT finished it. No distortion of lower symmetry was looked for, except any that an order of spins or orbitals brings, so the crystal may be unstable against one.", "The hull is built from a list of measured and predicted phases of these elements, in the same method. Most of those were relaxed by a learned potential and then loosely by DFT, which in a few left the potential's cell as it was.", "Our list of phases has no other structure of this formula, so none was compared.", "The gap in r²SCAN is typically 20 to 30% too narrow, by our tests."], "values": {"formation_energy_eV_per_atom": -1.519, "energy_above_hull_meV_per_atom": 39, "cohesive_energy_eV_per_atom": 4.28, "band_gap_eV": 3.4, "gap_is_direct": false, "least_direct_gap_eV": 3.88, "density_g_per_cm3": 5.07, "volume_Å3_per_atom": 15.58, "magnetic_order": "none", "dimensions_of_bonding": 3, "is_polar": true, "nearest_neighbours_Å": {"As–O": 1.8, "In–O": 2.09}, "neighbours": {"In": "6 O (3 at 2.09 and 3 at 2.30 Å)", "As": "3 O at 1.80 Å [AsO₃ trigonal pyramid]", "O": "1 As at 1.80 Å and 2 In at 2.09 and 2.30 Å"}, "lowest_mixture_of_other_formulas": [{"formula": "As2O3", "space_group": "P2_1/c", "share_of_atoms": 0.5, "formation_energy_eV_per_atom": -1.265, "structure_is_from": "the Materials Project"}, {"formula": "In2O3", "space_group": "Ia-3", "share_of_atoms": 0.5, "formation_energy_eV_per_atom": -1.851, "structure_is_from": "the Materials Project"}], "energy_above_that_mixture_meV_per_atom": 39}, "structure": {"cell": {"a": 5.813, "c": 7.986}, "sites": [["In", "3a", 0, 0, 0], ["As", "3a", 0, 0, 0.3554], ["O", "9b", 0.1885, 0.8115, 0.8898]], "relaxed_in": "r²SCAN", "before_relaxation": {"source": "a calculated one from the Alexandria database", "space_group": "R3m", "cell": {"a": 5.88, "c": 8.157}, "sites": [["In", "3a", 0, 0, 0], ["As", "3a", 0, 0, 0.3542], ["O", "9b", 0.1881, 0.8119, 0.8884]]}}, "notes_on_the_results": {"notes": ["Through its 6 O, In shares a face with 1 As, and corners with 6 In (In–O–In 154°) and 3 As. Through its 3 O, As shares a face with 1 In, and corners with 3 In.", "The formation energy is relative to tetragonal In, black As (not its usual form) and O₂ molecules.", "The relaxed crystal is itself among the listed phases, one from Alexandria.", "No moments survive from a start with parallel spins.", "The band gap is indirect, from the zone-boundary point k = (0, 0, 1.5) to Γ. The least direct gap lies at Γ. Here k is in the reciprocal axes of the conventional cell."]}, "run_times": {"relaxation_and_ground_state": ["The learned potential PET-MAD, first guess at the structure, which DFT may not use (5 atoms): 11 s on 4 vCPUs (Intel Xeon).", "r²SCAN single point, 2 runs (5 atoms): 7 s (112 k-points, spin-polarised) and 9 s (500 k-points) on 4 vCPUs (AMD EPYC).", "r²SCAN relaxation (5 atoms, 112 k-points, 5 steps): 7 s on 4 vCPUs (AMD EPYC).", "r²SCAN single point with band energies, 2 runs (5 atoms, 112 k-points): 6 s (bands at 6 k-points) and 9 s (bands at 101 k-points) on 4 vCPUs (AMD EPYC).", "Together these used 3.3 vCPU-minutes."]}}